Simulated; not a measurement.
{"material": "amorphous SiO₂/largely crystalline HfO₂ with an oxide layer of 50% Li and 50% Sc", "family": "dipole layers between amorphous silica and largely crystalline hafnia", "design": {"dopant": "Sc", "codopant": "Li", "share": 50}, "added_cations_1e14_per_cm2": {"Li": 3.63, "Sc": 3.63}, "method": "Learned potentials made this structure. NEP89 quenched the two films, and PET-MAD relaxed them, and then, with every mass set to 25 u, melted the middle of the stack at 5000 K, held it at 3200 K for 4.5 ps, cooled it to 1400 K in 9 ps and then to 100 K, and relaxed it. r²SCAN at 500 eV (PAW, Γ point, dipole correction) then relaxed it for up to 12 steps, towards 0.12 eV/Å. Atoms tagged 0 stayed where the potentials put them, and those tagged 2 moved as one body. The undoped stacks' and crystalline oxides' values were calculated beforehand in the DFT code, with the same PAW files. A threshold shift is the vacuum step of a blank, which is the same stack with a layer of HfO₂, less this stack's.", "check_against_measurements": "This method missed its check: for six elements, differences between mean shifts were 0.32 V off, where 0.25 was allowed and predicting no change gives 0.44. That supports a large change's direction, and not its size. The other quantities are unchecked. No measured shift was compared for Li. Measured with Sc alone, in other stacks: −0.05 V for a whole film of its oxide, with fixed charge taken out (Adachi et al., ECS Transactions 11(4), 157, 2007).", "limits": "There is no silicon channel, gate metal or fixed charge, and the layer was put at the interface by hand. The potentials have no explicit long-range electrostatics. PET-MAD's energies favour large dipoles more than r²SCAN's do, so it probably exaggerates differences between layers. The slab's free faces can set its gap. The melt's height is fixed by an assumed volume for each oxide, which the added thickness mostly repeats.", "note": "This is one small glass. Its step scatters from glass to glass by 0.6 to 1.2 V, depending on the layer, so only the mean of many is a prediction. A state's shares are as the DFT code divides it among the atoms, and another division would give other shares.", "zero_of_the_shifts": "The blank only adds HfO₂ to HfO₂, which should shift nothing, yet its vacuum step lies 0.26 ± 0.05 V from that of the stack with no layer, for an unknown cause. So the zero of these shifts is unsure by about that much, and those from the blank were mostly more negative than the measured ones.", "threshold_shift_of_all_cells_V": {"mean": -0.654, "standard_error": 0.082, "cells": 128, "mean_from_the_stack_with_no_layer": -0.389}, "r2SCAN": {"vacuum_step_hafnia_less_silica_eV": -0.94, "slab_gap_eV": 3.286, "highest_filled_state_shares": {"Si": 0.04, "O": 0.93, "Hf": 0.0, "Sc": 0.0, "Li": 0.03}, "lowest_empty_state_shares": {"Si": 0.0, "O": 0.46, "Hf": 0.45, "Sc": 0.08, "Li": 0.01}, "threshold_shift_V": 0.088, "largest_force_left_eV_per_angstrom": 0.079, "dopants": {"Li": {"effective_coordination_number": 2.44, "oxygen_bond_angstrom": 1.929, "share_of_its_oxygens_on_Si": 0.82, "share_of_its_oxygens_on_Hf": 0.45}, "Sc": {"effective_coordination_number": 5.83, "oxygen_bond_angstrom": 2.121, "share_of_its_oxygens_on_Si": 0.2, "share_of_its_oxygens_on_Hf": 0.9}}, "Si_O_Si_bridges": 42, "oxygens_on_one_Si": 12, "O_O_bonds": 0}, "structure_from_the_learned_potentials": {"cell_angstrom": [10.5, 10.5, 28.0], "elements": "Si O Si O O O O O O Si O O O O Si Si O Si O Si O O O O Si O Si Si O O Si O O Si Si Si O O O Si O Si O O O Si Si Si Si O O O O O O O O O O O Si Si O O Si O O Si O O O O O O O Hf Hf O O Hf O O O Hf O O Hf O Hf O O Hf O Hf O O Hf Hf O O Hf O O Hf O O O O Hf Hf Hf O O O O O Hf O Hf O O O O O O O O Hf Hf O O O Hf Hf Hf O O O O O O Hf Hf O Sc O Sc O O O O Sc Li Li Li Li O O Sc O", "tags": "0001010000110101000111100111100111110110010100100001100100011101111000111121211111212121212121111122121121212222111221222221121112212212122212221111111111111111", "positions_angstrom": [[9.522, 5.212, 6.527], [1.116, 10.161, 7.738], [8.882, 2.516, 6.52], [1.944, 10.137, 12.315], [2.77, 6.05, 5.695], [2.234, 5.792, 12.992], [8.828, 3.955, 5.743], [6.67, 3.954, 9.093], [2.35, 8.626, 5.813], [1.227, 9.735, 6.148], [2.846, 8.516, 14.17], [8.17, 7.436, 14.414], [7.623, 1.512, 6.253], [4.554, 8.186, 10.271], [9.323, 7.994, 6.467], [3.368, 4.427, 9.259], [2.025, 3.406, 5.432], [4.542, 7.228, 8.978], [2.175, 1.933, 7.483], [2.977, 0.323, 11.295], [8.335, 1.057, 10.813], [0.818, 1.854, 9.605], [2.743, 1.93, 11.463], [5.944, 7.46, 8.159], [6.15, 8.318, 6.779], [4.495, 10.352, 11.571], [9.504, 3.868, 11.836], [9.9, 7.787, 9.682], [2.634, 0.049, 9.677], [8.635, 5.38, 7.895], [1.447, 2.0, 6.026], [6.809, 9.531, 10.405], [6.107, 2.338, 11.027], [6.413, 1.0, 14.668], [1.075, 4.958, 13.741], [1.511, 2.746, 10.786], [1.71, 0.561, 5.305], [4.232, 3.095, 9.457], [6.052, 8.339, 12.601], [3.375, 7.465, 6.263], [9.518, 6.581, 5.685], [7.384, 1.834, 11.879], [7.717, 8.217, 6.359], [4.212, 5.762, 9.612], [3.365, 7.484, 7.888], [2.111, 4.739, 6.408], [1.66, 9.533, 13.82], [8.258, 4.146, 8.87], [6.875, 0.624, 7.419], [3.033, 4.495, 7.704], [9.944, 7.774, 7.973], [8.266, 3.058, 12.52], [0.309, 2.905, 11.813], [5.924, 9.937, 6.872], [8.842, 2.826, 8.118], [8.77, 6.985, 10.439], [4.935, 7.755, 5.808], [0.576, 4.932, 6.907], [10.242, 9.147, 5.778], [9.568, 9.4, 10.058], [8.21, 10.212, 9.893], [5.77, 2.689, 9.501], [5.98, 1.523, 8.412], [0.945, 7.544, 10.054], [5.506, 9.096, 11.278], [9.029, 4.221, 10.325], [5.005, 7.134, 15.391], [1.67, 0.915, 8.635], [10.326, 1.927, 6.148], [8.086, 10.448, 8.265], [2.062, 4.184, 10.214], [1.38, 0.182, 14.961], [1.676, 3.528, 14.277], [7.03, 8.76, 16.668], [1.315, 4.728, 22.691], [6.33, 8.297, 14.726], [8.32, 6.173, 21.16], [1.255, 9.042, 18.641], [8.4, 1.133, 19.002], [10.106, 7.923, 18.612], [0.809, 5.956, 15.055], [7.94, 0.807, 15.294], [6.563, 2.338, 20.685], [10.1, 2.541, 18.514], [1.308, 2.285, 22.628], [6.682, 5.99, 17.105], [3.063, 3.581, 22.267], [10.07, 9.106, 16.61], [6.565, 3.588, 22.271], [1.279, 6.494, 19.006], [4.818, 9.979, 22.687], [3.034, 2.605, 18.543], [10.062, 7.58, 20.67], [9.947, 7.606, 15.169], [2.817, 3.918, 16.943], [5.528, 10.151, 15.036], [8.305, 10.434, 17.242], [3.414, 3.01, 15.224], [6.568, 10.308, 20.874], [8.32, 9.985, 22.685], [6.44, 2.346, 18.651], [3.068, 5.052, 20.875], [3.034, 9.286, 16.964], [6.573, 7.719, 18.447], [10.064, 10.307, 20.863], [1.286, 3.706, 18.879], [3.062, 2.33, 20.679], [4.961, 8.941, 18.538], [4.818, 0.922, 21.165], [10.068, 8.834, 22.253], [1.315, 0.919, 21.152], [10.056, 2.334, 20.673], [1.393, 1.194, 18.863], [10.032, 3.988, 17.026], [8.348, 8.948, 18.743], [8.316, 2.292, 22.637], [4.818, 6.17, 21.164], [9.904, 6.59, 17.059], [3.069, 8.833, 22.257], [6.578, 7.586, 20.678], [3.071, 7.579, 20.675], [3.07, 10.304, 20.867], [4.812, 4.731, 22.695], [8.096, 3.588, 18.608], [3.1, 1.411, 16.818], [1.317, 7.537, 22.623], [4.662, 1.215, 19.055], [8.435, 5.199, 17.536], [3.086, 7.86, 18.475], [8.327, 7.542, 22.636], [6.567, 5.058, 20.881], [5.313, 2.175, 14.963], [8.316, 0.926, 21.159], [1.317, 6.165, 21.156], [1.393, 10.47, 17.072], [4.81, 2.288, 22.641], [5.017, 3.636, 18.139], [4.823, 7.538, 22.633], [8.317, 4.736, 22.692], [10.066, 5.052, 20.871], [4.765, 6.466, 18.911], [6.573, 8.835, 22.263], [10.063, 3.582, 22.263], [1.318, 9.979, 22.678], [3.146, 6.681, 14.721], [8.363, 6.411, 19.086], [4.706, 10.42, 17.156], [10.073, 1.154, 16.999], [4.193, 4.763, 15.057], [2.883, 6.543, 16.917], [10.12, 4.983, 12.89], [4.672, 5.384, 17.009], [1.64, 6.602, 11.411], [7.929, 7.451, 11.958], [9.875, 1.291, 15.044], [1.912, 8.64, 9.008], [0.276, 8.659, 13.755], [6.498, 0.913, 17.305], [1.231, 5.175, 17.393], [6.781, 0.947, 13.063]]}, "structure_after_r2SCAN": {"cell_angstrom": [10.5, 10.5, 28.0], "elements": "Si O Si O O O O O O Si O O O O Si Si O Si O Si O O O O Si O Si Si O O Si O O Si Si Si O O O Si O Si O O O Si Si Si Si O O O O O O O O O O O Si Si O O Si O O Si O O O O O O O Hf Hf O O Hf O O O Hf O O Hf O Hf O O Hf O Hf O O Hf Hf O O Hf O O Hf O O O O Hf Hf Hf O O O O O Hf O Hf O O O O O O O O Hf Hf O O O Hf Hf Hf O O O O O O Hf Hf O Sc O Sc O O O O Sc Li Li Li Li O O Sc O", "tags": "0001010000110101000111100111100111110110010100100001100100011101111000111121211111212121212121111122121121212222111221222221121112212212122212221111111111111111", "positions_angstrom": [[9.522, 5.212, 6.527], [1.116, 10.161, 7.738], [8.882, 2.516, 6.52], [1.818, 10.136, 12.134], [2.77, 6.05, 5.695], [2.111, 5.692, 12.806], [8.828, 3.955, 5.743], [6.67, 3.954, 9.093], [2.35, 8.626, 5.813], [1.227, 9.735, 6.148], [2.616, 8.472, 13.978], [8.041, 7.32, 14.185], [7.623, 1.512, 6.253], [4.493, 8.236, 10.218], [9.323, 7.994, 6.467], [3.354, 4.43, 9.258], [2.025, 3.406, 5.432], [4.542, 7.228, 8.978], [2.175, 1.933, 7.483], [2.948, 0.345, 11.253], [8.322, 1.063, 10.762], [0.801, 1.833, 9.605], [2.711, 1.95, 11.468], [5.944, 7.46, 8.159], [6.15, 8.318, 6.779], [4.445, 10.36, 11.576], [9.418, 3.814, 11.823], [9.903, 7.786, 9.678], [2.691, 0.092, 9.627], [8.635, 5.38, 7.895], [1.447, 2.0, 6.026], [6.755, 9.576, 10.341], [6.067, 2.352, 11.003], [6.254, 0.899, 14.485], [0.953, 4.917, 13.607], [1.475, 2.751, 10.776], [1.71, 0.561, 5.305], [4.214, 3.099, 9.439], [5.993, 8.297, 12.48], [3.375, 7.465, 6.263], [9.518, 6.581, 5.685], [7.33, 1.784, 11.819], [7.717, 8.217, 6.359], [4.199, 5.768, 9.623], [3.365, 7.484, 7.888], [2.111, 4.739, 6.408], [1.448, 9.491, 13.597], [8.258, 4.146, 8.87], [6.875, 0.624, 7.419], [3.033, 4.495, 7.704], [9.944, 7.774, 7.973], [8.21, 2.974, 12.519], [0.258, 2.906, 11.783], [5.924, 9.937, 6.872], [8.842, 2.826, 8.118], [8.784, 6.956, 10.416], [4.935, 7.755, 5.808], [0.576, 4.932, 6.907], [10.242, 9.147, 5.778], [9.546, 9.385, 10.068], [8.197, 10.199, 9.878], [5.754, 2.7, 9.478], [5.98, 1.523, 8.412], [0.956, 7.561, 10.017], [5.463, 9.131, 11.213], [8.983, 4.202, 10.326], [4.838, 7.091, 15.177], [1.67, 0.915, 8.635], [10.326, 1.927, 6.148], [8.086, 10.448, 8.265], [2.027, 4.183, 10.184], [1.132, 0.142, 14.724], [1.513, 3.482, 14.14], [6.928, 8.68, 16.438], [1.102, 4.707, 22.414], [6.205, 8.214, 14.556], [8.108, 6.152, 20.884], [1.046, 9.016, 18.393], [8.192, 1.114, 18.742], [9.908, 7.88, 18.349], [0.737, 5.959, 14.884], [7.79, 0.697, 15.083], [6.351, 2.316, 20.408], [9.891, 2.528, 18.236], [1.096, 2.264, 22.351], [6.481, 5.96, 16.852], [2.851, 3.559, 21.99], [9.886, 9.062, 16.362], [6.352, 3.566, 21.995], [1.075, 6.469, 18.736], [4.606, 9.958, 22.411], [2.827, 2.575, 18.282], [9.849, 7.559, 20.393], [9.803, 7.564, 14.926], [2.653, 3.908, 16.711], [5.358, 10.06, 14.84], [8.127, 10.388, 17.024], [3.272, 2.97, 15.011], [6.356, 10.286, 20.597], [8.108, 9.964, 22.408], [6.247, 2.3, 18.377], [2.856, 5.03, 20.599], [2.824, 9.264, 16.721], [6.388, 7.674, 18.198], [9.852, 10.285, 20.587], [1.076, 3.678, 18.612], [2.85, 2.309, 20.403], [4.779, 8.896, 18.232], [4.606, 0.901, 20.888], [9.856, 8.813, 21.977], [1.103, 0.898, 20.876], [9.844, 2.313, 20.397], [1.199, 1.169, 18.601], [9.846, 3.959, 16.748], [8.161, 8.918, 18.535], [8.104, 2.271, 22.36], [4.606, 6.148, 20.887], [9.708, 6.548, 16.791], [2.857, 8.811, 21.981], [6.366, 7.564, 20.402], [2.859, 7.558, 20.398], [2.858, 10.282, 20.59], [4.6, 4.71, 22.419], [7.89, 3.554, 18.301], [2.896, 1.385, 16.549], [1.105, 7.516, 22.346], [4.456, 1.18, 18.778], [8.232, 5.164, 17.233], [2.888, 7.836, 18.214], [8.115, 7.52, 22.359], [6.355, 5.037, 20.605], [5.172, 2.093, 14.738], [8.103, 0.905, 20.882], [1.105, 6.144, 20.88], [1.184, 10.437, 16.838], [4.598, 2.266, 22.364], [4.838, 3.588, 17.857], [4.611, 7.517, 22.357], [8.105, 4.714, 22.415], [9.854, 5.031, 20.594], [4.565, 6.435, 18.662], [6.361, 8.814, 21.987], [9.851, 3.56, 21.986], [1.106, 9.958, 22.401], [2.995, 6.644, 14.507], [8.173, 6.357, 18.802], [4.485, 10.41, 16.9], [9.877, 1.118, 16.753], [4.053, 4.711, 14.829], [2.71, 6.524, 16.67], [9.959, 4.958, 12.86], [4.487, 5.348, 16.778], [1.642, 6.455, 11.214], [7.959, 7.34, 11.987], [9.74, 1.119, 14.783], [1.959, 8.663, 9.028], [0.061, 8.632, 13.48], [6.31, 0.85, 17.046], [1.046, 5.147, 17.129], [6.682, 0.812, 12.899]]}, "run_times": ["melt and quench of 2 cells with the learned potential PET-MAD, 64 runs (160 atoms): 2,253 to 5,041 s each on 4 vCPUs (AMD EPYC, Intel Xeon).", "r²SCAN relaxation, 128 runs (160 atoms): 98 to 742 s each on 16 vCPUs (AMD EPYC, Intel Xeon).", "HSE06 single point, 4 runs (160 atoms): 437 to 565 s each on 16 vCPUs (AMD EPYC)."]}